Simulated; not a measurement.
{"material": "amorphous SiO₂/largely crystalline HfO₂ with an oxide layer of 75% Ge and 25% Zr", "family": "dipole layers between amorphous silica and largely crystalline hafnia", "design": {"dopant": "Zr", "codopant": "Ge", "share": 75}, "added_cations_1e14_per_cm2": {"Ge": 5.44, "Zr": 1.81}, "method": "Learned potentials made this structure. NEP89 quenched the two films, and PET-MAD relaxed them, and then, with every mass set to 25 u, melted the middle of the stack at 5000 K, held it at 3200 K for 4.5 ps, cooled it to 1400 K in 9 ps and then to 100 K, and relaxed it. r²SCAN at 500 eV (PAW, Γ point, dipole correction) then relaxed it for up to 12 steps, towards 0.12 eV/Å. Atoms tagged 0 stayed where the potentials put them, and those tagged 2 moved as one body. The undoped stacks' and crystalline oxides' values were calculated beforehand in the DFT code, with the same PAW files. A threshold shift is the vacuum step of a blank, which is the same stack with a layer of HfO₂, less this stack's.", "check_against_measurements": "This method missed its check: for six elements, differences between mean shifts were 0.32 V off, where 0.25 was allowed and predicting no change gives 0.44. That supports a large change's direction, and not its size. The other quantities are unchecked. No measured shift was compared for Ge. No measured shift was compared for Zr.", "limits": "There is no silicon channel, gate metal or fixed charge, and the layer was put at the interface by hand. The potentials have no explicit long-range electrostatics. PET-MAD's energies favour large dipoles more than r²SCAN's do, so it probably exaggerates differences between layers. The slab's free faces can set its gap. The melt's height is fixed by an assumed volume for each oxide, which the added thickness mostly repeats.", "note": "This is one small glass. Its step scatters from glass to glass by 0.6 to 1.2 V, depending on the layer, so only the mean of many is a prediction. A state's shares are as the DFT code divides it among the atoms, and another division would give other shares.", "zero_of_the_shifts": "The blank only adds HfO₂ to HfO₂, which should shift nothing, yet its vacuum step lies 0.26 ± 0.05 V from that of the stack with no layer, for an unknown cause. So the zero of these shifts is unsure by about that much, and those from the blank were mostly more negative than the measured ones. This layer's mean shift is negative from the blank and positive from the stack with no layer, so the calculation doesn't show which way it moves a threshold.", "threshold_shift_of_all_cells_V": {"mean": -0.076, "standard_error": 0.07, "cells": 124, "mean_from_the_stack_with_no_layer": 0.179}, "r2SCAN": {"vacuum_step_hafnia_less_silica_eV": -1.902, "slab_gap_eV": 4.423, "highest_filled_state_shares": {"Si": 0.0, "O": 0.94, "Hf": 0.05, "Zr": 0.0, "Ge": 0.0}, "lowest_empty_state_shares": {"Si": 0.0, "O": 0.38, "Hf": 0.49, "Zr": 0.12, "Ge": 0.0}, "threshold_shift_V": -0.5, "largest_force_left_eV_per_angstrom": 0.101, "dopants": {"Ge": {"effective_coordination_number": 3.98, "oxygen_bond_angstrom": 1.749, "share_of_its_oxygens_on_Si": 0.48, "share_of_its_oxygens_on_Hf": 0.38}, "Zr": {"effective_coordination_number": 5.25, "oxygen_bond_angstrom": 2.082, "share_of_its_oxygens_on_Si": 0.36, "share_of_its_oxygens_on_Hf": 0.55}}, "Si_O_Si_bridges": 42, "oxygens_on_one_Si": 13, "O_O_bonds": 0}, "structure_from_the_learned_potentials": {"cell_angstrom": [10.5, 10.5, 29.0], "elements": "Si O O O O O Si Si Si O O Si O O O O Si O Si O O Si Si O O O Si O O Si O O Si Si O Si O Si O O Si Si Si O O O O O Si O O O O O O O O O Si O O O Si O Si O Si O O O Si O Hf Hf Hf O O O O O O O O O O O O Hf Hf Hf O O Hf Hf Hf O Hf Hf O Hf Hf O O O O O Hf O O O Hf Hf O Hf O O O Hf O Hf O O O O O O O O Hf O O O O O O Hf Hf Hf O Hf O O O O Zr Ge Ge O Ge O O O O Zr Ge O O O Ge O O O O O O O O Ge", "tags": "111000101110100101011000000101000111100011001001010100101011011010010101222211222112211111121122212121211122111121112212211112222212212122211122111111111111111111111111", "positions_angstrom": [[8.937, 4.115, 10.866], [9.145, 5.298, 9.795], [4.45, 10.179, 10.085], [1.648, 9.165, 5.582], [3.771, 7.743, 5.204], [7.476, 1.032, 5.845], [3.146, 2.617, 12.366], [8.667, 5.42, 8.258], [5.304, 3.61, 14.034], [3.158, 1.186, 13.126], [4.905, 4.664, 10.661], [5.131, 8.196, 5.991], [8.453, 6.766, 13.57], [7.151, 5.95, 8.139], [3.136, 3.356, 7.148], [5.068, 8.482, 11.921], [9.757, 3.975, 6.236], [6.64, 6.55, 11.154], [4.71, 3.02, 7.12], [3.854, 2.357, 10.951], [2.574, 4.003, 9.358], [0.182, 9.459, 6.198], [2.316, 7.725, 5.901], [6.136, 0.165, 7.868], [9.752, 8.157, 5.861], [8.655, 4.036, 7.425], [6.038, 0.501, 6.308], [7.4, 4.1, 11.347], [9.465, 2.635, 5.431], [0.542, 3.665, 13.148], [4.958, 1.707, 6.182], [1.26, 6.576, 5.482], [10.224, 6.617, 6.046], [3.807, 8.904, 10.971], [3.838, 3.731, 13.33], [4.111, 3.493, 9.835], [4.278, 2.021, 17.974], [5.891, 5.716, 7.15], [1.317, 1.88, 8.449], [0.708, 3.971, 6.953], [5.994, 10.262, 9.436], [6.159, 5.095, 11.607], [0.189, 0.71, 8.608], [9.818, 6.382, 7.618], [7.741, 8.787, 12.087], [0.458, 9.828, 7.774], [9.933, 0.17, 5.482], [8.68, 1.275, 12.468], [9.016, 1.282, 6.199], [0.262, 2.384, 14.14], [6.062, 6.858, 5.976], [10.111, 0.313, 10.094], [9.345, 1.273, 7.819], [4.539, 5.926, 8.041], [3.546, 7.717, 9.863], [2.402, 7.455, 7.511], [10.334, 8.386, 12.457], [9.585, 5.311, 5.308], [8.857, 8.275, 13.158], [1.642, 7.615, 14.186], [4.741, 8.423, 7.562], [2.46, 8.993, 11.924], [1.287, 8.774, 13.09], [5.104, 2.772, 8.664], [6.523, 8.141, 11.252], [5.697, 9.625, 5.485], [1.774, 3.389, 8.018], [9.909, 4.216, 12.13], [5.662, 4.224, 6.55], [8.495, 3.719, 14.239], [3.788, 7.325, 8.318], [6.579, 8.765, 9.751], [4.397, 4.517, 23.356], [7.898, 9.77, 23.374], [6.147, 1.853, 22.259], [7.897, 0.738, 21.982], [2.559, 7.341, 20.078], [10.003, 6.223, 15.955], [6.149, 8.475, 23.743], [4.398, 3.264, 21.771], [7.901, 8.519, 21.788], [7.873, 7.608, 18.238], [4.215, 9.862, 14.926], [6.145, 5.664, 23.788], [6.144, 0.418, 23.795], [6.05, 0.425, 16.843], [6.159, 2.221, 20.194], [2.419, 6.214, 18.276], [4.426, 8.572, 19.626], [6.412, 6.168, 18.374], [2.916, 4.514, 19.326], [4.397, 0.737, 21.974], [9.52, 6.365, 18.034], [1.078, 3.438, 19.64], [4.397, 9.771, 23.371], [0.897, 0.738, 21.974], [0.897, 4.518, 23.361], [7.794, 3.306, 19.61], [4.4, 8.516, 21.787], [7.896, 10.102, 15.96], [7.896, 4.517, 23.359], [4.67, 2.266, 15.221], [2.647, 0.421, 23.792], [2.207, 1.087, 15.905], [6.112, 7.129, 20.164], [7.696, 5.665, 16.809], [2.649, 7.107, 22.268], [9.644, 3.225, 23.734], [6.067, 9.666, 19.646], [4.461, 6.9, 18.195], [4.425, 3.158, 19.626], [0.852, 8.784, 19.684], [9.65, 8.477, 23.744], [7.94, 8.974, 19.688], [9.659, 2.416, 19.979], [7.022, 0.764, 10.241], [7.898, 5.992, 21.976], [9.646, 1.856, 22.263], [2.328, 5.926, 16.327], [9.649, 7.108, 22.269], [2.649, 5.666, 23.789], [2.757, 9.884, 19.866], [9.678, 10.137, 19.986], [9.678, 7.48, 20.068], [2.688, 2.037, 20.093], [2.648, 3.225, 23.726], [0.893, 3.265, 21.777], [9.648, 0.42, 23.796], [2.647, 1.854, 22.257], [7.897, 3.265, 21.774], [8.193, 5.181, 19.25], [9.647, 5.665, 23.789], [0.899, 5.99, 21.975], [0.816, 7.511, 18.075], [0.898, 8.516, 21.787], [9.784, 0.924, 18.328], [0.897, 9.772, 23.37], [6.148, 7.108, 22.267], [6.146, 3.223, 23.728], [2.619, 0.705, 18.338], [0.485, 5.041, 18.669], [5.886, 4.118, 18.469], [4.399, 5.99, 21.97], [2.647, 8.478, 23.741], [6.099, 2.441, 16.828], [5.063, 9.512, 16.421], [7.793, 2.226, 13.637], [6.432, 8.54, 16.033], [1.087, 6.23, 15.14], [6.059, 4.094, 15.452], [0.904, 10.164, 18.14], [1.038, 4.9, 14.026], [7.457, 1.418, 15.155], [7.793, 5.421, 14.848], [3.593, 0.968, 14.773], [8.798, 9.2, 14.475], [8.379, 10.036, 17.89], [9.868, 0.666, 16.168], [0.63, 0.923, 15.01], [1.073, 10.169, 13.901], [1.032, 2.162, 18.146], [7.974, 2.304, 17.877], [6.15, 2.521, 13.126], [3.874, 9.513, 17.707], [5.963, 5.075, 13.258], [1.659, 3.135, 12.106], [9.143, 2.725, 10.086], [8.661, 1.161, 10.696]]}, "structure_after_r2SCAN": {"cell_angstrom": [10.5, 10.5, 29.0], "elements": "Si O O O O O Si Si Si O O Si O O O O Si O Si O O Si Si O O O Si O O Si O O Si Si O Si O Si O O Si Si Si O O O O O Si O O O O O O O O O Si O O O Si O Si O Si O O O Si O Hf Hf Hf O O O O O O O O O O O O Hf Hf Hf O O Hf Hf Hf O Hf Hf O Hf Hf O O O O O Hf O O O Hf Hf O Hf O O O Hf O Hf O O O O O O O O Hf O O O O O O Hf Hf Hf O Hf O O O O Zr Ge Ge O Ge O O O O Zr Ge O O O Ge O O O O O O O O Ge", "tags": "111000101110100101011000000101000111100011001001010100101011011010010101222211222112211111121122212121211122111121112212211112222212212122211122111111111111111111111111", "positions_angstrom": [[8.954, 4.062, 10.836], [9.162, 5.263, 9.786], [4.484, 10.126, 10.061], [1.648, 9.165, 5.582], [3.771, 7.743, 5.204], [7.476, 1.032, 5.845], [3.147, 2.443, 12.279], [8.667, 5.42, 8.258], [5.301, 3.396, 13.957], [3.226, 0.987, 12.984], [4.888, 4.609, 10.658], [5.131, 8.196, 5.991], [8.505, 6.579, 13.41], [7.151, 5.95, 8.139], [3.136, 3.356, 7.148], [5.166, 8.458, 11.886], [9.757, 3.975, 6.236], [6.631, 6.483, 11.108], [4.71, 3.02, 7.12], [3.858, 2.269, 10.861], [2.566, 4.004, 9.357], [0.182, 9.459, 6.198], [2.316, 7.725, 5.901], [6.136, 0.165, 7.868], [9.752, 8.157, 5.861], [8.655, 4.036, 7.425], [6.038, 0.501, 6.308], [7.42, 4.056, 11.32], [9.465, 2.635, 5.431], [0.603, 3.576, 13.083], [4.958, 1.707, 6.182], [1.26, 6.576, 5.482], [10.224, 6.617, 6.046], [3.88, 8.854, 10.96], [3.832, 3.536, 13.273], [4.093, 3.466, 9.814], [4.44, 1.79, 17.806], [5.891, 5.716, 7.15], [1.317, 1.88, 8.449], [0.708, 3.971, 6.953], [6.018, 10.216, 9.416], [6.161, 5.028, 11.562], [0.189, 0.71, 8.608], [9.818, 6.382, 7.618], [7.87, 8.661, 11.964], [0.458, 9.828, 7.774], [9.933, 0.17, 5.482], [8.771, 1.182, 12.417], [9.016, 1.282, 6.199], [0.358, 2.365, 14.179], [6.062, 6.858, 5.976], [10.131, 0.275, 10.082], [9.345, 1.273, 7.819], [4.539, 5.926, 8.041], [3.594, 7.663, 9.872], [2.402, 7.455, 7.511], [10.449, 8.158, 12.363], [9.585, 5.311, 5.308], [8.96, 8.079, 13.029], [1.769, 7.577, 14.158], [4.741, 8.423, 7.562], [2.539, 8.917, 11.89], [1.356, 8.663, 13.013], [5.104, 2.772, 8.664], [6.591, 8.077, 11.181], [5.697, 9.625, 5.485], [1.774, 3.389, 8.018], [9.943, 4.112, 12.088], [5.662, 4.224, 6.55], [8.51, 3.605, 14.153], [3.788, 7.325, 8.318], [6.615, 8.713, 9.684], [4.567, 4.317, 23.173], [8.067, 9.569, 23.191], [6.317, 1.652, 22.076], [8.067, 0.537, 21.799], [2.737, 7.13, 19.913], [10.206, 6.109, 15.851], [6.318, 8.275, 23.56], [4.568, 3.064, 21.588], [8.071, 8.319, 21.606], [8.052, 7.392, 18.052], [4.321, 9.626, 14.736], [6.315, 5.464, 23.606], [6.314, 0.218, 23.612], [6.16, 0.168, 16.658], [6.32, 2.007, 20.024], [2.595, 5.998, 18.114], [4.592, 8.365, 19.441], [6.584, 5.955, 18.19], [3.083, 4.286, 19.141], [4.567, 0.536, 21.791], [9.707, 6.165, 17.858], [1.244, 3.225, 19.45], [4.566, 9.571, 23.188], [1.066, 0.538, 21.792], [1.067, 4.318, 23.179], [7.946, 3.099, 19.432], [4.569, 8.316, 21.605], [8.014, 9.906, 15.819], [8.065, 4.317, 23.177], [4.756, 2.019, 15.08], [2.817, 0.221, 23.609], [2.314, 0.845, 15.764], [6.304, 6.936, 19.984], [7.796, 5.474, 16.603], [2.818, 6.907, 22.086], [9.813, 3.025, 23.552], [6.221, 9.46, 19.46], [4.629, 6.686, 18.033], [4.581, 2.935, 19.45], [1.02, 8.581, 19.512], [9.82, 8.277, 23.562], [8.09, 8.746, 19.51], [9.818, 2.213, 19.8], [7.035, 0.702, 10.252], [8.068, 5.792, 21.793], [9.816, 1.655, 22.08], [2.517, 5.737, 16.165], [9.818, 6.908, 22.087], [2.819, 5.466, 23.606], [2.923, 9.675, 19.686], [9.827, 9.924, 19.828], [9.847, 7.266, 19.896], [2.845, 1.82, 19.912], [2.818, 3.025, 23.544], [1.062, 3.065, 21.594], [9.818, 0.22, 23.613], [2.817, 1.654, 22.075], [8.066, 3.065, 21.591], [8.358, 4.964, 19.049], [9.817, 5.465, 23.606], [1.068, 5.79, 21.792], [1.011, 7.31, 17.927], [1.067, 8.316, 21.605], [9.924, 0.71, 18.179], [1.067, 9.572, 23.187], [6.318, 6.908, 22.085], [6.316, 3.023, 23.546], [2.764, 0.487, 18.147], [0.664, 4.835, 18.493], [6.046, 3.905, 18.327], [4.568, 5.79, 21.788], [2.817, 8.278, 23.559], [6.226, 2.197, 16.678], [5.183, 9.25, 16.22], [7.834, 2.11, 13.548], [6.56, 8.282, 15.844], [1.258, 6.12, 15.022], [6.056, 3.893, 15.363], [1.045, 9.956, 17.974], [1.192, 4.857, 13.828], [7.548, 1.245, 15.038], [7.695, 5.282, 14.661], [3.684, 0.726, 14.616], [8.912, 8.986, 14.358], [8.513, 9.822, 17.735], [9.961, 0.492, 16.033], [0.715, 0.814, 14.888], [1.043, 10.103, 13.704], [1.181, 1.954, 17.964], [8.099, 2.063, 17.724], [6.196, 2.383, 13.012], [4.003, 9.276, 17.515], [5.936, 4.941, 13.209], [1.649, 2.928, 12.032], [9.12, 2.677, 10.042], [8.679, 1.106, 10.654]]}, "run_times": ["melt and quench of 2 cells with the learned potential PET-MAD, 64 runs (168 atoms): 2,061 to 5,232 s each on 4 vCPUs (AMD EPYC, Intel Xeon).", "r²SCAN relaxation, 128 runs (168 atoms): 105 to 713 s each on 16 vCPUs (AMD EPYC, Intel Xeon).", "HSE06 single point, 3 runs (168 atoms): 410 to 518 s each on 16 vCPUs (AMD EPYC)."]}